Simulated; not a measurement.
{"formula": "Cs2ScInTe4", "space_group": "Fddd", "property": "electric field gradients and quadrupole couplings", "method": {"name": "r²SCAN+rVV10", "program": "dft", "known_error": "In our tests on 74 crystals, 83 quadrupole couplings of various elements lay typically 10% from the measured ones, and within 25% four times in five, though small ones can be far off."}, "notes": ["The gradients are for atoms at rest. Vzz is the tensor's principal value of largest size. A coupling is the size of eQVzz/h, for the isotope's tabulated quadrupole moment Q (Stone, IAEA, INDC(NDS)-0833, 2021).", "Spin–orbit coupling is left out, which can move the gradients at and beside In and Te. In our tests it moved some heavy elements' by next to nothing, and Bi's in Bi₂Se₃ by over half.", "The remaining notes are on the crystal's structure and ground state.", "The gap in r²SCAN+rVV10 is typically 20 to 30% too narrow, by our tests."], "structure": {"origin_choice": 2, "cell": {"a": 6.712, "b": 15.181, "c": 27.211}, "sites": [["Cs", "16g", 0.125, 0.125, 0.3053], ["Sc", "8a", 0.125, 0.125, 0.125], ["In", "8b", 0.125, 0.125, 0.625], ["Te", "32h", 0.1224, 0.2697, 0.4319]], "relaxed_in": "r²SCAN+rVV10", "starting_structure": "a calculated one from the Alexandria database"}, "values": {"sites": {"Cs": {"Vzz_1e21_V_per_m2": 4.33, "asymmetry": 0.08, "isotope": "133Cs", "quadrupole_coupling_size_MHz": 0.359, "highest_NQR_line_MHz": 0.077}, "Sc": {"Vzz_1e21_V_per_m2": -0.83, "asymmetry": 0.06, "isotope": "45Sc", "quadrupole_coupling_size_MHz": 4.4, "highest_NQR_line_MHz": 0.942}, "In": {"Vzz_1e21_V_per_m2": -4.51, "asymmetry": 0.13, "Vzz_axis": "along a", "isotope": "115In", "quadrupole_coupling_size_MHz": 84.2, "highest_NQR_line_MHz": 14.0}, "Te": {"Vzz_1e21_V_per_m2": 35.8, "asymmetry": 0.05}}}, "ground_state": {"method": "r²SCAN+rVV10", "program": "dft", "energy_above_hull_meV_per_atom": 67, "magnetic_order": "none"}, "notes_on_the_results": {"notes": ["By Löwdin's projections, In's p orbital along the axis of Vzz holds 0.67 electrons, and the two across it 0.61 each on average. These counts move charge from anions to cations, so they compare only between sites with like neighbours, and to about 0.03 electron. In our tests an imbalance of under 0.2 electron followed the gradient poorly."]}, "run_times": {"this_property": ["r²SCAN+rVV10 single point with electric field gradients (16 atoms, 81 k-points): 22 s on 16 vCPUs (Intel Xeon).", "r²SCAN+rVV10 single point (16 atoms, 81 k-points): 39 s on 16 vCPUs (Intel Xeon).", "Together these used 16 vCPU-minutes."]}}